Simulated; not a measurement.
{"formula": "La3Rh4Ga2", "space_group": "C2/m", "property": "optical response and colour of a metal", "method": {"name": "r²SCAN", "program": "dft", "known_error": "In our tests on 21 metals, its reflectance near 633 nm missed the measured one by 4 percentage points in the median, but by 19 to 28 in copper, TiN and AuAl₂, and in an earlier test by 38 in VN."}, "notes": ["The spectrum is that of independent particles, without local fields or spin–orbit coupling. The free electrons' damping isn't calculated, but taken as 0.1 eV. The transitions between bands are smeared by 0.1 eV, and their lifetimes, which would smooth peaks and dips, are left out.", "A reflectance is a flat surface's at normal incidence, and the colour is that of its mirror reflection in daylight. They and ε are means over polarisations. The film is free-standing and has that mean ε, and the sunlight is AM1.5G. The sphere is far smaller than the wavelength, and a value for a range is a mean over photon energy.", "r²SCAN misplaces the f levels of La, so the transitions from or to them are unreliable.", "The lowest plasmon is taken as the first energy at which ε₁ rises through zero with an ε₂ under 2, or under 5 if that zero is sharp. The strongest peak of energy loss can lie far higher. Over 8 eV ε₁ often grazes zero, so the plasmon can be many eV wide, and another zero could have counted. Its energy hasn't been tested against measurement."], "values": {"unscreened_plasma_energy_of_free_electrons_eV": 3.39, "least_unscreened_plasma_energy_over_polarisations_eV": 2.59, "polarisation_of_plasmon_and_onset": "in the direction in which the crystal conducts best", "lowest_plasmon_eV": 11.66, "interband_onset_eV": null, "reflectance_percent": {"450 nm": 51, "550 nm": 52, "633 nm": 53, "650 nm": 53}, "permittivity_at_633_nm": {"ε1": 1.1, "ε2": 20}, "interband_ε2": {"0.5 eV": 65, "0.75 eV": 39, "1 eV": 33, "1.25 eV": 29, "1.5 eV": 22, "2 eV": 19, "3 eV": 15, "5 eV": 6.6}, "colour_CIELAB": {"L*": 78, "a*": 0, "b*": 1, "C*": 1}, "sunlight_absorbed_by_an_opaque_piece_percent": 43, "daylight_through_a_10_nm_film_percent": 24, "width_of_hyperbolic_range_eV": 0.0, "absorption_of_a_small_sphere_in_water_um2_per_um3": {"400 to 700 nm": 14, "700 to 1350 nm": 5.5}, "mean_interband_ε2_from_800_to_2500_nm": 35}, "structure": {"cell": {"a": 10.425, "b": 4.234, "c": 8.68, "beta": 97.29}, "sites": [["La", "2a", 0, 0, 0], ["La", "4i", 0.3795, 0, 0.6206], ["Rh", "4i", 0.0948, 0, 0.6389], ["Rh", "4i", 0.2843, 0, 0.9098], ["Ga", "4i", 0.3183, 0, 0.2104]], "relaxed_in": "r²SCAN", "starting_structure": "a calculated one from the Alexandria database"}, "ground_state": {"method": "r²SCAN", "program": "dft", "energy_above_hull_meV_per_atom": 41, "magnetic_order": "none"}, "notes_on_the_results": {"notes": ["The free electrons' plasma energy is 3.39 eV (4.3 along b, 3.1 along c and 2.6 perpendicular to the bc plane). The plasmon is given for light polarised in the direction in which the crystal conducts best. With the transitions between bands, the lowest plasmon lies at 11.66 eV, where that polarisation's ε₁ rises through zero and ε₂, with the free electrons' part, is 1.3.", "For light polarised in the direction in which the crystal conducts best, the ε₂ of the transitions between bands is already over 1 at 0.3 eV, the lowest energy that is looked at, so no onset is given. A clear window, in which it stays under 1 just above the plasmon, is looked for only where the plasmon lies under 5 eV.", "At 633 nm, by axis, ε is −3.3 + 19i along b, −0.26 + 23i at 23° from c and 6.9 + 18i at 16° from a. Depending on the polarisation, the reflectance runs from 47 to 56%, a contrast of 9 points.", "The absorption of a small sphere of it in water has no strong, clear peak between 0.5 and 5 eV, but rises to 82 μm² per μm³ by 5 eV. The sphere's plasmon needs ε₁ near −3.5 and a small ε₂.", "From 0.75 eV to 3.43 eV, ε₁ is negative for one polarisation and positive for another. But to count as hyperbolic it has to be larger in size than ε₂ in both, and no such range is 0.05 eV wide. Within that stretch it comes nearest at 1.53 eV, where ε is −6.6 + 23i along b and 4.7 + 16i at 16° from a."]}, "run_times": {"this_property": ["r²SCAN single point with independent-particle optics (9 atoms, 300 k-points, 176 bands, k·p interpolation between the k-points): 4.0 min on 4 vCPUs (AMD EPYC)."]}}